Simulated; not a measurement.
{"formula": "GeSi3O8", "space_group": "P3_221", "property": "Seebeck coefficient against doping and temperature", "of": {"carriers": "electrons"}, "method": {"name": "Boltzmann equation at a constant relaxation time, on HSE06's bands with spin–orbit coupling, as our own script fitted them to its levels and r²SCAN's", "program": "The DFT code and BoltzTraP2 26.3.1", "known_error": "In our only tests with gaps over 1 eV in r²SCAN, on three oxides and TiCoSb, whose gaps reach 2.2 eV, it fell short of all 14 measured coefficients, typically by a third. Our checks add no k-points between the lines that a note describes, so a value can occasionally be off by several times what they show, above all where many bands cross near an edge, as in a supercell."}, "notes": ["Each mass is that of one parabolic band with as many electrons and the same conductivity or Seebeck coefficient.", "The values without an axis are for grains of all orientations side by side.", "While one sign of carrier conducts, the coefficient depends on how the relaxation time changes with energy, and not on its length. The second set of values has scattering in proportion to the density of states, which in doped crystals missed measurements by more, nearly always falling short, and sometimes had the wrong sign.", "The highest power factor is sought among the dopings of 10¹⁷ to 10²¹ per cm³ that give the coefficient the carriers' own sign, and leave the Fermi level within 0.5 eV of the gap.", "Doping only moves the Fermi level in the static crystal's bands, which is crude at 10²¹ per cm³. Phonon drag and polarons are left out, and whether the crystal can be so doped or so heated isn't calculated.", "The remaining notes are on the crystal's structure and ground state.", "The gap in r²SCAN is typically 20 to 30% too narrow, by our tests."], "caution": "Some of these results are doubtful; see the notes after them.", "values": {"net_doping_per_cm3": [1e+18, 1e+19, 1e+20, 1e+21], "seebeck_coefficient_microvolt_per_K": {"300 K": [-412, -221, -73, null], "600 K": [-503, -307, -131, null], "900 K": [-555, -358, -172, null]}, "seebeck_coefficient_with_scattering_by_density_of_states_microvolt_per_K": {"300 K": [-366, -179, -47, null], "600 K": [-454, -260, -92, null], "900 K": [-505, -308, -127, null]}, "seebeck_coefficient_by_axis_microvolt_per_K": {"a": {"300 K": [-412, -220, -73, null], "600 K": [-502, -306, -130, null], "900 K": [-554, -356, -170, null]}, "c": {"300 K": [-412, -221, -74, null], "600 K": [-504, -308, -132, null], "900 K": [-558, -361, -176, null]}}, "conductivity_over_relaxation_time_1e18_per_ohm_m_s": {"300 K": [0.052, 0.52, 4.9, null], "600 K": [0.05, 0.5, 4.8, null], "900 K": [0.048, 0.48, 4.7, null]}, "conductivity_over_relaxation_time_by_axis_1e18_per_ohm_m_s": {"a": {"300 K": [0.051, 0.5, 4.8, null], "600 K": [0.049, 0.49, 4.7, null], "900 K": [0.047, 0.47, 4.5, null]}, "c": {"300 K": [0.054, 0.54, 5.2, null], "600 K": [0.052, 0.52, 5.1, null], "900 K": [0.051, 0.51, 5.0, null]}}, "fermi_level_above_the_conduction_band_bottom_eV": {"300 K": [-0.06, 0.01, 0.14, null], "600 K": [-0.17, -0.05, 0.12, null], "900 K": [-0.31, -0.12, 0.09, null]}, "conductivity_mass_in_electron_masses": {"300 K": [0.54, 0.55, 0.57, null], "600 K": [0.56, 0.56, 0.58, null], "900 K": [0.58, 0.59, 0.61, null]}, "seebeck_mass_in_electron_masses": {"300 K": [0.53, 0.53, 0.54, null], "600 K": [0.54, 0.54, 0.54, null], "900 K": [0.54, 0.54, 0.54, null]}, "highest_power_factor_over_relaxation_time_1e10_W_per_m_K2_s": {"300 K": 3.0, "600 K": 8.2, "900 K": 14}, "doping_at_that_power_factor_per_cm3": {"300 K": 3e+19, "600 K": 9e+19, "900 K": 1e+20}, "seebeck_coefficient_at_that_power_factor_microvolt_per_K": {"300 K": -132, "600 K": -136, "900 K": -145}, "gap_of_these_bands_eV": 6.97}, "structure": {"cell": {"a": 9.877, "c": 5.465}, "sites": [["Ge", "3a", 0.2359, 0, "2/3"], ["Si", "3a", 0.7296, 0, "2/3"], ["Si", "6c", 0.232, 0.5026, 0.6811], ["O", "6c", 0.0582, 0.8527, 0.5585], ["O", "6c", 0.0658, 0.3701, 0.5717], ["O", "6c", 0.1408, 0.7072, 0.2306], ["O", "6c", 0.2095, 0.6407, 0.7957]], "relaxed_in": "r²SCAN", "starting_structure": "an ordered model of a disordered alloy, made by putting other elements into a structure from the Materials Project or the Crystallography Open Database and relaxing it with the learned potential PET-OMat"}, "ground_state": {"method": "r²SCAN", "program": "dft", "energy_above_hull_meV_per_atom": 22, "magnetic_order": "none"}, "notes_on_the_results": {"notes": ["The bands are r²SCAN's, corrected by a fit to HSE06's own levels at 33 k-points. Near the edges the fit misses a point that is left out of it by about 2 meV, on average.", "The bands have a gap of 6.97 eV, against a gap of 5.75 eV in r²SCAN with spin–orbit coupling.", "Within 0.3 eV of their bottom, the conduction bands have minima at Γ (one valley).", "The sums count the calculated bands' states within 1.2 eV of the band edges, with BoltzTraP2's limit on the Fermi function's argument (fd._FD_XMAX) set to 60. For the second set, our script finds the mean squared velocity at each energy in bins of 0.005 meV, on up to eight randomly shifted k-meshes.", "BoltzTraP2 interpolated the bands from 248 k-points that symmetry leaves distinct, and misses further points near the edges by about 1 meV. The crystal's lattice planes lie up to 8.6 Å apart, so each k-point near a band edge was put on a line of 16 across the zone, at right angles to those planes. As a check, the sums were repeated with lines of half as many, with other random shifts. That changes the given tables of Seebeck coefficients and conductivities by 1% or less, with a coefficient's size taken as at least 86 μV/K and at most 500.", "A null Seebeck coefficient at one doping is where the Fermi level would lie over 0.5 eV beyond the gap, which wasn't calculated."]}, "run_times": {"this_property": ["r²SCAN+SOC single point with band energies, 7 runs (36 atoms, 36 k-points): from 26 s (bands at 3 k-points) to 7.5 min (bands at 70 k-points) on 16 vCPUs, summing to 21 min.", "Gaussian-process model of a hybrid's correction to the bands, 3 runs: 1 to 2 s each on 4 vCPUs (AMD EPYC), summing to 4 s.", "HSE06+SOC single point with band energies, 4 runs (36 atoms, 9 k-points, light settings): from 3.5 min (bands at 6 k-points) to 5.9 min (bands at 9 k-points) on 32 vCPUs (AMD EPYC), summing to 17 min.", "BoltzTraP2, band interpolation and Boltzmann transport, 2 runs (36 atoms, 46 bands): 97 s (114 irreducible k-points) and 1.8 min (248 irreducible k-points) on 4 vCPUs (Intel Xeon).", "BoltzTraP2, band interpolation and search for valleys (36 atoms, 46 bands, 42 irreducible k-points): 5 s on 4 vCPUs (Intel Xeon).", "Together these used 15 vCPU-hours."]}}